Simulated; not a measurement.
{"formula": "Y4PdSn3", "space_group": "Pmm2", "property": "band gap", "method": {"name": "HSE06, without phonons or spin–orbit coupling", "program": "dft", "known_error": "In our tests HSE06 closed several narrow gaps, of up to 0.3 eV, and an optical one of 0.75 eV. A zero can also be false where the real crystal has a lower symmetry."}, "caution": "The crystal's structure or ground state is in some doubt; see the notes after the results.", "structure": {"cell": {"a": 4.367, "b": 4.308, "c": 11.271}, "sites": [["Y", "1a", 0, 0, 0], ["Y", "1b", 0, 0.5, 0.526], ["Y", "1c", 0.5, 0, 0.2922], ["Y", "1d", 0.5, 0.5, 0.7865], ["Pd", "1a", 0, 0, 0.7373], ["Sn", "1b", 0, 0.5, 0.2463], ["Sn", "1c", 0.5, 0, 0.5714], ["Sn", "1d", 0.5, 0.5, 0.0631]], "relaxed_in": "r²SCAN", "starting_structure": "a guess, made by putting other elements into a known structure and scaling its cell"}, "values": {"band_gap_eV": 0.0, "band_gap_with_spin_orbit_eV": null}, "ground_state": {"method": "r²SCAN", "program": "dft", "energy_above_hull_meV_per_atom": 84, "band_gap_eV": 0.0, "band_gap_with_spin_orbit_eV": 0.0, "magnetic_order": "none"}, "notes_on_the_results": {"notes": ["HSE06 with spin–orbit coupling wasn't run, since so plain a metal would have no gap with it either.", "The remaining notes are on the crystal's structure and ground state.", "The crystal's relaxation moved far from the starting structure."]}, "run_times": {"this_property": ["HSE06 single point with band energies (8 atoms, 72 k-points, bands at 12 k-points): 30 s on 16 vCPUs (AMD EPYC)."]}}